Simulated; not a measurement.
{"formula": "Mn5Pd6Ga", "space_group": "Immm", "property": "relaxed structure and formation energy", "method": {"name": "r²SCAN", "program": "dft", "known_error": "On magnetic metals in our tests, it missed measured formation enthalpies by 0.08 eV per atom and volumes by 2% on average. Its competing phases and elements may have used any of our builds. Put on one zero, their energies agreed within 0.13 meV per atom in nine of ten, but about one magnetic run in fifty ended in another state."}, "notes": ["A learned potential took the relaxation's first steps, and DFT finished it. No distortion of lower symmetry was looked for, except any that an order of spins or orbitals brings, so the crystal may be unstable against one.", "The hull is built from a list of measured and predicted phases of these elements, in the same method. Most of those were relaxed by a learned potential and then loosely by DFT, which in a few left the potential's cell as it was.", "In our tests the cohesive energies of 22 transition metals missed by 0.4 eV per atom on average, and a compound carries its elements' errors in proportion.", "The states at the Fermi level are averaged over about 0.1 eV.", "A label such as Mn1 counts that element's sites, in the structure's order.", "Our list of phases has no other structure of this formula, so none was compared.", "r²SCAN can give a metal moments that are too large, or that the real one lacks, and can choose the wrong order.", "r²SCAN's large moments on Mn made several metals' volumes over 5% too large in our tests."], "caution": "Some of these results are doubtful; see the notes after them.", "structure": {"cell": {"a": 4.051, "b": 7.158, "c": 12.166}, "sites": [["Mn", "2a", 0, 0, 0], ["Mn", "4i", 0, 0, 0.3256], ["Mn", "4j", 0.5, 0, 0.1624], ["Pd", "4h", 0, 0.2385, 0.5], ["Pd", "8l", 0, 0.2553, 0.1657], ["Ga", "2d", 0.5, 0, 0.5]], "relaxed_in": "r²SCAN", "before_relaxation": {"source": "a calculated one from the Alexandria database", "space_group": "Immm", "cell": {"a": 4.507, "b": 5.945, "c": 13.523}, "sites": [["Mn", "2a", 0, 0, 0], ["Mn", "4i", 0, 0, 0.3301], ["Mn", "4j", 0.5, 0, 0.1667], ["Pd", "4h", 0, 0.2473, 0.5], ["Pd", "8l", 0, 0.2516, 0.1645], ["Ga", "2d", 0.5, 0, 0.5]]}}, "values": {"formation_energy_eV_per_atom": -0.544, "energy_above_hull_meV_per_atom": 19, "cohesive_energy_eV_per_atom": 4.18, "band_gap_eV": 0.0, "states_at_fermi_level_per_eV_per_atom": 0.36, "unenhanced_sommerfeld_coefficient_mJ_per_K2_per_mol_of_atoms": 0.85, "density_g_per_cm3": 9.25, "volume_Å3_per_atom": 14.7, "magnetic_order": "antiferromagnetic", "kind_of_order_is_decided_in_this_method": true, "net_moment_μB_per_formula_unit": 0.0, "dimensions_of_bonding": 3, "is_polar": false, "nearest_neighbours_Å": {"Pd–Ga": 2.65, "Mn–Pd": 2.67}, "neighbours": {"Mn1": "8 Pd (4 at 2.72 and 4 at 2.76 Å) and 4 Mn at 2.83 Å [cuboctahedron]", "Mn2": "8 Pd (2 at 2.67, 4 at 2.68 and 2 at 2.72 Å), 2 Mn at 2.84 Å and 2 Ga at 2.93 Å [cuboctahedron]", "Mn3": "8 Pd (2 at 2.72 and 6 at 2.73 Å) and 4 Mn (2 at 2.83 and 2 at 2.84 Å) [cuboctahedron]", "Pd1": "2 Ga at 2.65 Å, 6 Mn (4 at 2.72 and 2 at 2.76 Å) and 4 Pd at 2.86 Å [cuboctahedron]", "Pd2": "7 Mn at 2.67 to 2.73 Å, 1 Ga at 2.67 Å and 4 Pd (2 at 2.86 and 2 at 2.88 Å) [cuboctahedron]", "Ga": "8 Pd (4 at 2.65 and 4 at 2.67 Å) and 4 Mn at 2.93 Å [cuboctahedron]"}, "lowest_mixture_of_other_formulas": [{"formula": "MnPd", "space_group": "P4/mmm", "share_of_atoms": 0.833, "formation_energy_eV_per_atom": -0.544, "structure_is_from": "the Materials Project"}, {"formula": "PdGa", "space_group": "P2_13", "share_of_atoms": 0.167, "formation_energy_eV_per_atom": -0.656, "structure_is_from": "the Materials Project"}], "energy_above_that_mixture_meV_per_atom": 19}, "notes_on_the_results": {"notes": ["The crystal's relaxation moved far from the starting structure.", "The formation energy is relative to antiferromagnetic δ-Mn (lower in r²SCAN than its usual form), fcc Pd (ferromagnetic in r²SCAN, unlike the real metal; the moments lower that metal by about 10 meV per Pd atom) and α-Ga."]}, "run_times": {"relaxation_and_ground_state": ["The learned potential PET-OMat, first guess at the structure, which DFT may not use (12 atoms): 5 s on 4 vCPUs (AMD EPYC).", "r²SCAN single point, 23 runs (spin-polarised): from 15 s (12 atoms, 48 k-points) to 40 s (24 atoms, 24 k-points) on 4 vCPUs (Intel Xeon), summing to 9.1 min.", "r²SCAN single point, 27 runs (spin-polarised): from 7 s (12 atoms, 240 k-points, light settings) to 75 s (24 atoms, 288 k-points) on 16 vCPUs (Intel Xeon), summing to 12 min.", "r²SCAN relaxation, 10 runs (spin-polarised): from 16 s (12 atoms, 240 k-points, 6 steps) to 2.9 min (24 atoms, 135 k-points, 10 steps) on 16 vCPUs, summing to 9.8 min.", "r²SCAN single point with band energies (24 atoms, 240 k-points, bands at 120 k-points, spin-polarised): 73 s on 16 vCPUs (Intel Xeon).", "Together these used 6.7 vCPU-hours."]}}